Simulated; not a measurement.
{"formula": "HoNiAl2", "space_group": "Cmcm", "property": "Bader charges", "method": {"name": "r²SCAN, with Bader's analysis of the density", "program": "our DFT code", "known_error": "In our tests on ten compounds of lanthanides with 4f in the core, our DFT code's charge on the lanthanide was 0.03 to 0.08 e higher than VASP's, and no other element's differed by more."}, "notes": ["A Bader charge is not an oxidation state: in a salt it's usually smaller, and in an alloy it also counts how the atoms share the space.", "Our own script averages the atoms' charges, and gives any maximum of the density on a bond between two like atoms of a non-metal or metalloid to those atoms.", "Electrons between the atoms, as in an electride, count as an atom's unless the density has a maximum there.", "The remaining notes are on the crystal's structure and ground state.", "Ho is calculated as trivalent, with its 4f electrons held in the core, so their moment and levels are left out. Its PAW file is pslibrary's, regenerated with an added f projector that was set by agreement with VASP."], "values": {"mean_charges_e": {"Ho": 1.46, "Ni": -3.13, "Al": 0.83}, "mean_basin_volumes_Å3": {"Ho": 16.9, "Ni": 26.3, "Al": 13.2}}, "structure": {"cell": {"a": 4.022, "b": 10.138, "c": 6.823}, "sites": [["Ho", "4c", 0, 0.0605, 0.25], ["Ni", "4c", 0, 0.7844, 0.25], ["Al", "8f", 0, 0.3413, 0.0549]], "relaxed_in": "r²SCAN", "starting_structure": "a calculated one from the Materials Project"}, "ground_state": {"method": "r²SCAN", "program": "our DFT code", "energy_above_hull_meV_per_atom": 0, "magnetic_order_without_4f_moments": "none"}, "run_times": {"this_property": ["Our DFT code, r²SCAN single point with Bader charges (8 atoms, 640 k-points): 44 s on 4 vCPUs (AMD EPYC)."]}}